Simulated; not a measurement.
{"formula": "Rb3Tl3CuCl8", "space_group": "C2/m", "property": "relaxed structure and formation energy", "method": {"name": "r²SCAN+U+rVV10 (U = 3 eV on Cu)", "program": "our DFT code", "known_error": "On oxides, oxysalts and halides of mono- and divalent Cu in our tests, each left out of the fit of its elements' energies, it missed measured formation enthalpies by 0.02 eV per atom on average. Its competing phases and elements may have used any of our builds. Put on one zero, their energies agreed within 0.13 meV per atom in nine of ten, but about one magnetic run in fifty ended in another state."}, "notes": ["A learned potential took the relaxation's first steps, and DFT finished it. No distortion of lower symmetry was looked for, except any that an order of spins or orbitals brings, so the crystal may be unstable against one.", "The values with spin–orbit coupling rest on a further run, with no atom moved and the spins started along c. All the others leave it out. In our tests on six compounds, our DFT code and VASP differed by 0.01 eV per atom on average in the coupling's effect on the formation energy.", "The hull is built from a list of measured and predicted phases of these elements, in the same method. Most of those were relaxed by a learned potential and then loosely by DFT, which in a few left the potential's cell as it was.", "The energies of the metals with a U, and of O₂, F₂ and Cl₂, each have a shift that is fitted to measured formation enthalpies.", "A label such as Rb1 counts that element's sites, in the structure's order.", "The formation energy is relative to bcc Rb, hcp Tl, Cu's fitted energy and Cl₂'s fitted energy.", "Our list of phases has no other structure of this formula, so none was compared.", "In our tests on five chlorides and bromides, the gap in r²SCAN with a U was up to 1.5 eV too narrow.", "r²SCAN+U+rVV10 can choose the wrong magnetic order, or give one to a crystal that really has none.", "Where Cu is beyond divalent, the gap and the moments can be false: r²SCAN with a U gave both to LaCuO₃, whose films are paramagnetic metals (Wang et al., arXiv:2504.07369, 2025)."], "caution": "Some of these results are doubtful; see the notes after them.", "structure": {"cell": {"a": 15.315, "b": 9.006, "c": 8.906, "beta": 124.49}, "sites": [["Rb", "2a", 0, 0, 0], ["Rb", "4f", 0.25, 0.25, 0.5], ["Tl", "2d", 0, 0.5, 0.5], ["Tl", "4e", 0.25, 0.25, 0], ["Cu", "2b", 0, 0.5, 0], ["Cl", "4i", 0.2509, 0, 0.248], ["Cl", "4i", 0.3178, 0, 0.8195], ["Cl", "8j", 0.002, 0.2963, 0.7948]], "relaxed_in": "r²SCAN+U+rVV10 (U = 3 eV on Cu)", "before_relaxation": {"source": "a calculated one from the Alexandria database", "space_group": "C2/m", "cell": {"a": 15.674, "b": 9.195, "c": 9.13, "beta": 124.84}, "sites": [["Rb", "2a", 0, 0, 0], ["Rb", "4f", 0.25, 0.25, 0.5], ["Tl", "2d", 0, 0.5, 0.5], ["Tl", "4e", 0.25, 0.25, 0], ["Cu", "2b", 0, 0.5, 0], ["Cl", "4i", 0.2509, 0, 0.248], ["Cl", "4i", 0.3211, 0, 0.8225], ["Cl", "8j", 0.0024, 0.295, 0.7931]]}}, "values": {"formation_energy_eV_per_atom": -1.44, "energy_above_hull_meV_per_atom": 84, "band_gap_eV": 0.89, "gap_is_direct": false, "least_direct_gap_eV": 0.93, "density_g_per_cm3": 3.99, "volume_Å3_per_atom": 33.75, "magnetic_order": "ferromagnetic", "kind_of_order_is_decided_in_this_method": false, "net_moment_μB_per_formula_unit": 1.0, "formation_energy_with_spin_orbit_eV_per_atom": -1.404, "band_gap_with_spin_orbit_eV": 0.88, "dimensions_of_bonding": 3, "is_polar": false, "nearest_neighbours_Å": {"Cu–Cl": 2.3, "Tl–Cl": 3.15, "Rb–Cl": 3.17}, "neighbours": {"Rb1 and Rb2": "6 Cl at 3.17 to 3.30 Å", "Tl1 and Tl2": "6 Cl at 3.15 to 3.26 Å", "Cu": "6 Cl (2 at 2.30 and 4 at 2.60 Å, the nearest two 180° apart) [CuCl₆ octahedron, uneven bonds]", "Cl1": "3 Tl at 3.15 Å and 3 Rb (1 at 3.17 and 2 at 3.18 Å)", "Cl2": "1 Cu at 2.30 Å, 2 Tl at 3.26 Å and 2 Rb at 3.30 Å", "Cl3": "1 Cu at 2.60 Å, 2 Tl at 3.17 and 3.19 Å and 2 Rb at 3.24 Å"}, "lowest_mixture_of_other_formulas": [{"formula": "TlCl", "space_group": "Pm-3m", "share_of_atoms": 0.356, "formation_energy_eV_per_atom": -1.158, "structure_is_from": "the Materials Project"}, {"formula": "Rb2CuCl3", "space_group": "Pnma", "share_of_atoms": 0.267, "formation_energy_eV_per_atom": -1.752, "structure_is_from": "the Materials Project"}, {"formula": "Rb3TlCl6", "space_group": "P2_1/c", "share_of_atoms": 0.222, "formation_energy_eV_per_atom": -1.759, "structure_is_from": "the Materials Project"}, {"formula": "Rb2CuCl4", "space_group": "Cmce", "share_of_atoms": 0.156, "formation_energy_eV_per_atom": -1.635, "structure_is_from": "the Materials Project"}], "energy_above_that_mixture_meV_per_atom": 84}, "notes_on_the_results": {"notes": ["Another state ties with parallel spins, which are shown by convention.", "Through its 6 Cl, each Tl shares edges with 4 Tl and 2 Cu. Through its 6 Cl, Cu shares edges with 6 Tl. That count leaves out Rb.", "The magnetic order is undecided, since the lowest states are too close to rank with confidence. The spins lie 8.9 Å or more apart and hardly couple, so they would be paramagnetic at all but the lowest temperatures.", "The gap depends on the order: in r²SCAN+U+rVV10 and on the same k-points, another state, with opposed spins and no net moment, has a gap that is 0.07 eV wider.", "Occupations of the d shells' natural orbitals, out of 1 for each spin, with U = 3 eV on Cu: Cu, majority 1.00 × 4, 0.99 and minority 1.00 × 4, 0.39.", "The electrons with a U may settle in several states, and this is the lowest that a search found in this cell.", "The band gap is indirect, from the zone-boundary point k = (1, 0, −0.5) to the zone-boundary point k = (1, 0, 0). Both edges of the gap belong to the minority spin. The least direct gap within one spin lies at the zone-boundary point k = (1, 0, −0.5). Here k is in the reciprocal axes of the conventional cell."]}, "run_times": {"relaxation_and_ground_state": ["The learned potential PET-MAD, first guess at the structure, which DFT may not use (15 atoms): 13 s on 4 vCPUs (AMD EPYC).", "Our DFT code, r²SCAN+U+rVV10 single point, 13 runs (spin-polarised): from 8 s (30 atoms, 15 k-points, light settings) to 39 s (30 atoms, 16 k-points, light settings) on 16 vCPUs, summing to 4.3 min.", "Our DFT code, r²SCAN+U+rVV10 single point, 3 runs (15 atoms, light settings): from 11 s (3×3×3 k-mesh) to 26 s (16 k-points, spin-polarised) on 4 vCPUs (Intel Xeon), summing to 56 s.", "Our DFT code, r²SCAN+U+rVV10 search for the lowest filling of the orbitals, 2 runs (15 atoms, 6 k-points, spin-polarised, light settings): 22 to 51 s each on 4 vCPUs.", "Our DFT code, r²SCAN+U+rVV10 relaxation, 3 runs (spin-polarised): from 18 s (15 atoms, 72 k-points, 2 steps) to 44 s (30 atoms, 36 k-points, 2 steps) on 16 vCPUs (Intel Xeon), summing to 1.7 min.", "Our DFT code, r²SCAN+U+rVV10 single point with band energies, 3 runs (15 atoms, spin-polarised): from 9 s (72 k-points, bands at 15 k-points) to 48 s (72 k-points, bands at 70 k-points) on 16 vCPUs, summing to 74 s.", "Our DFT code, r²SCAN+U+rVV10+SOC single point with band energies (15 atoms, 3×3×3 k-mesh, bands at 13 k-points): 53 s on 16 vCPUs (Intel Xeon).", "Together these used 2.3 vCPU-hours."]}}